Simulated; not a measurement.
{"material": "amorphous Ta₆₈Al₂₅Zr₇ oxide", "nominal_atomic_percent": {"Al": 7.78, "O": 68.9, "Ta": 21.15, "Zr": 2.18}, "how_its_cells_were_made": "The learned potential PET-MAD-S 1.6 cooled 6 melts of about 102 atoms (starting temperature 4200 to 4400 K) at 92 to 96 K/ps, with its pressure corrected to DFT's, to 45% of their starting temperature, and then to 300 K in a few ps. VASP, in r²SCAN+rVV10 without spin, then relaxed each glass's atoms and volume at 0 K. Springs kept the hot anions from pairing. So fast a quench leaves more disorder than a real glass has, and the composition may really crystallise or unmix.", "cell": "Number 4 of 6. One cell's values scatter about the glass's.", "atoms_in_the_cell": {"Al": 8, "O": 71, "Ta": 22, "Zr": 2}, "structure": {"method": "A learned potential's quench, last relaxed in r²SCAN+rVV10 by our DFT code.", "cubic_cell_side_angstrom": 11.294, "positions_angstrom": {"Al": [[1.19, 3.85, 9.71], [6.59, 7.69, 2.69], [11.28, 2.73, 4.27], [4.1, 0.54, 6.72], [8.47, 9.44, 3.72], [2.13, 5.04, 4.68], [1.94, 1.17, 10.99], [2.37, 6.68, 8.82]], "O": [[10.45, 0.9, 1.4], [6.12, 8.16, 7.02], [9.45, 1.79, 8.88], [6.18, 6.94, 4.26], [9.3, 2.94, 0.01], [7.95, 9.68, 5.36], [2.5, 4.94, 9.14], [2.09, 7.52, 10.34], [6.01, 10.52, 0.09], [11.12, 11.18, 7.67], [4.86, 3.75, 8.94], [4.39, 8.69, 10.28], [1.78, 2.6, 8.28], [9.55, 10.76, 9.98], [3.67, 9.89, 1.01], [1.12, 8.71, 5.62], [2.43, 10.94, 10.27], [6.26, 6.15, 9.03], [0.13, 4.78, 10.84], [2.34, 2.91, 10.76], [7.07, 8.09, 10.29], [7.54, 2.39, 1.96], [1.86, 0.94, 1.45], [4.1, 5.96, 0.2], [8.63, 9.1, 0.43], [1.97, 7.73, 1.47], [0.39, 9.92, 0.89], [9.72, 6.16, 5.71], [3.77, 5.65, 4.44], [9.12, 6.31, 9.77], [0.66, 1.24, 3.64], [6.7, 1.21, 9.7], [3.57, 1.39, 3.9], [6.03, 9.92, 8.91], [8.07, 4.82, 3.51], [4.15, 0.28, 8.44], [3.59, 3.38, 1.77], [6.93, 9.46, 2.76], [5.97, 3.27, 0.16], [0.33, 1.4, 10.23], [0.9, 6.24, 4.69], [2.19, 4.46, 6.31], [1.61, 9.99, 3.38], [2.7, 10.99, 6.08], [8.47, 7.65, 3.67], [5.57, 0.7, 2.14], [10.39, 7.31, 0.75], [9.98, 10.22, 3.3], [8.93, 5.17, 0.67], [7.86, 0.43, 7.21], [3.74, 8.08, 5.56], [4.44, 1.21, 11.08], [5.0, 8.01, 1.94], [10.89, 3.84, 8.7], [8.05, 0.47, 0.29], [1.05, 6.73, 7.66], [3.89, 7.28, 8.2], [11.21, 8.71, 9.66], [6.69, 2.92, 7.01], [10.21, 8.49, 6.92], [6.93, 5.65, 6.28], [10.87, 2.54, 5.93], [4.25, 9.96, 3.81], [5.49, 10.9, 6.19], [4.63, 5.11, 6.89], [3.97, 2.26, 6.6], [10.18, 3.27, 3.01], [7.23, 6.76, 1.4], [7.93, 3.94, 8.95], [1.52, 3.62, 3.82], [8.32, 9.47, 8.43]], "Ta": [[6.95, 10.04, 6.86], [8.73, 3.75, 2.01], [6.34, 1.44, 0.56], [4.84, 6.59, 5.6], [10.27, 9.68, 8.36], [0.16, 7.18, 6.14], [5.09, 10.16, 2.2], [4.28, 10.83, 10.11], [5.56, 7.9, 8.85], [7.66, 10.04, 10.37], [6.32, 4.59, 7.93], [9.71, 4.54, 10.12], [0.57, 8.24, 0.16], [2.52, 2.2, 2.79], [2.65, 9.59, 4.92], [3.62, 7.75, 0.57], [0.22, 10.98, 2.55], [7.65, 1.92, 8.31], [8.49, 7.17, 0.13], [3.27, 3.65, 7.55], [9.9, 1.12, 10.98], [8.11, 6.15, 4.81]], "Zr": [[4.11, 3.91, 11.19], [11.22, 1.94, 7.74]]}}, "density": {"method": "The volume that VASP's r²SCAN+rVV10 gave after the learned potential's quench.", "known_error": "It was 4% from the measured density (root mean square) in 45 oxide glasses and dense films.", "g_per_cm3": 6.36}, "thermal_conductivity": {"method": "Calculated by the harmonic theory of Allen and Feldman, in r²SCAN+rVV10 without spin, by our plane-wave PAW DFT code. That relaxed the cell's atoms again at its volume, to 0.003 eV/Å, and found its force constants by perturbation theory, at 500 eV and Γ. They were interpolated to 4×4×4 wavevectors, with the long-ranged forces of the Born charges. A mode's diffusivity sums its couplings to the others by the heat flux, and we gave that sum's delta function a Gaussian's standard deviation of 1.1 meV, which is four spacings of the lower half of the modes. The modes have Bose–Einstein statistics, and the structure is frozen at every temperature. Anharmonicity, the long free paths of sound waves, any electrons' heat and a film's interfaces are left out.", "known_error": "It usually reads low, and it failed its check on films. For about 55 bulk oxide glasses at room temperature, it gave a median 0.8 of the measured value, and 0.65 to 1.1 for eight in ten. About a quarter of those were measured as diffusivities, which we multiplied by our own heat capacities. For 19 oxide and nitride films the median was 0.8 too, but that range was 0.5 to 1.6, and it predicted the changes between one laboratory's films no better than assuming none. In–Zn and In–Ga–Zn oxides read 0.45 to 0.75, and no oxide of Hf or Zr could be checked. Other temperatures are nearly unchecked, and the cold values can be much lower still, as Si₃N₄'s was at 100 K.", "at_300_k_w_per_m_k": 0.678, "along_x_y_and_z_at_300_k_w_per_m_k": [0.717, 0.695, 0.621], "by_temperature_w_per_m_k": {"100 K": 0.348, "150 K": 0.474, "200 K": 0.563, "250 K": 0.629, "300 K": 0.678, "400 K": 0.742, "500 K": 0.78, "600 K": 0.804}}, "dielectric_response": {"method": "Perturbation theory in r²SCAN+rVV10 by our DFT code, on a shifted 2×2×2 mesh, with the ions' part from the harmonic modes at Γ. One soft mode can dominate that part in a cell.", "known_error": "These weren't themselves checked against measurements. In 356 oxide cells both constants were a median 2% above those of a method in VASP, whose static constant erred by about 25% against measured oxides. That one was 1.6 to 1.8 times too high for five of nine films with much La or Zr, and only 0.4 to 0.6 of the four highest measured constants, those of Nb₂O₅, SrTa₂O₆, LaLuO₃ and a bismuth borate.", "electronic_dielectric_constant": 3.71, "static_dielectric_constant": 12.7, "mean_born_charges_e": {"Al": 3.26, "O": -2.25, "Ta": 5.6, "Zr": 5.3}}, "run_times": ["r²SCAN+rVV10 relaxation, perturbation theory with a field and Allen–Feldman sums in our DFT code (103 atoms): 699 s on 16 vCPUs (AMD EPYC)."]}